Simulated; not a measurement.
{"formula": "Ca2InCl5", "space_group": "Cmcm", "property": "Bader charges", "method": {"name": "r²SCAN+rVV10, with Bader's analysis of the density", "program": "our DFT code", "known_error": "In our tests on over 100 crystals, our DFT code's and VASP's mean charges of an element differed by 0.01 e in the median, and by about 0.3 e at most, in perchlorates, where our DFT code's match a calculation with all the electrons."}, "notes": ["A Bader charge is not an oxidation state: in a salt it's usually smaller, and in an alloy it also counts how the atoms share the space.", "Our own script averages the atoms' charges, and gives any maximum of the density on a bond between two like atoms of a non-metal or metalloid to those atoms.", "The remaining notes are on the crystal's structure and ground state.", "The gap of a halide in r²SCAN+rVV10 is typically 25 to 35% too narrow, by our tests."], "structure": {"cell": {"a": 5.421, "b": 12.534, "c": 13.43}, "sites": [["Ca", "8f", 0, 0.1468, 0.0609], ["In", "4c", 0, 0.4593, 0.25], ["Cl", "4c", 0, 0.2271, 0.25], ["Cl", "8f", 0, 0.0566, 0.623], ["Cl", "8f", 0, 0.3412, 0.5354]], "relaxed_in": "r²SCAN+rVV10", "starting_structure": "a calculated one from the Alexandria database"}, "values": {"mean_charges_e": {"Ca": 1.6, "In": 0.81, "Cl": -0.8}, "mean_basin_volumes_Å3": {"Ca": 13.1, "In": 32.2, "Cl": 33.4}}, "ground_state": {"method": "r²SCAN+rVV10", "program": "our DFT code", "energy_above_hull_meV_per_atom": 34, "magnetic_order": "none"}, "run_times": {"this_property": ["Our DFT code, r²SCAN+rVV10 single point with Bader charges (16 atoms, 80 k-points): 56 s on 4 vCPUs (Intel Xeon)."]}}